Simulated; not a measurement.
{"formula": "RhIrBi6", "space_group": "C2/m", "property": "electric field gradients and quadrupole couplings", "method": {"name": "r²SCAN+rVV10", "program": "dft", "known_error": "These runs use's own PAW data, which differ from the ground state's."}, "notes": ["Spin–orbit coupling is left out, which can move the gradients at and beside Ir and Bi. In our tests it moved some heavy elements' by next to nothing, and Bi's in Bi₂Se₃ by over half."], "caution": "Some of these results are doubtful; see the notes after them.", "structure": {"cell": {"a": 13.665, "b": 9.667, "c": 9.67, "beta": 134.97}, "sites": [["Rh", "4e", 0.25, 0.25, 0], ["Ir", "4f", 0.25, 0.25, 0.5], ["Bi", "4i", 0.1559, 0, 0.4924], ["Bi", "4i", 0.1577, 0, 0.8218], ["Bi", "8j", 0.0005, 0.3361, 0.8436], ["Bi", "8j", 0.164, 0.3431, 0.6647]], "relaxed_in": "r²SCAN+rVV10", "starting_structure": "a calculated one from the Alexandria database"}, "values": {"sites": {"Rh": {"Vzz_1e21_V_per_m2": -0.7, "asymmetry": 0.18}, "Ir": {"Vzz_1e21_V_per_m2": -0.76, "asymmetry": 0.62, "isotope": "191Ir", "quadrupole_coupling_size_MHz": 14.9, "highest_NQR_line_MHz": 7.94}, "Bi1": {"Vzz_1e21_V_per_m2": -35.7, "asymmetry": 0.78, "Vzz_axis": "along b", "isotope": "209Bi", "quadrupole_coupling_size_MHz": 365, "highest_NQR_line_MHz": 57.7}, "Bi2": {"Vzz_1e21_V_per_m2": -32.9, "asymmetry": 0.65, "Vzz_axis": "along b", "isotope": "209Bi", "quadrupole_coupling_size_MHz": 335, "highest_NQR_line_MHz": 53.9}, "Bi3": {"Vzz_1e21_V_per_m2": -34.7, "asymmetry": 0.7, "Vzz_axis": "at 28° to its shortest bond (to Rh)", "isotope": "209Bi", "quadrupole_coupling_size_MHz": 354, "highest_NQR_line_MHz": 56.5}, "Bi4": {"Vzz_1e21_V_per_m2": -34.8, "asymmetry": 0.69, "Vzz_axis": "along c", "isotope": "209Bi", "quadrupole_coupling_size_MHz": 355, "highest_NQR_line_MHz": 56.8}}}, "ground_state": {"method": "r²SCAN+rVV10", "program": "dft", "energy_above_hull_meV_per_atom": 0, "magnetic_order": "none"}, "notes_on_the_results": {"notes": ["The gradients are for atoms at rest. Vzz is the tensor's principal value of largest size. A coupling is the size of eQVzz/h, for the isotope's tabulated quadrupole moment Q (Stone, IAEA, INDC(NDS)-0833, 2021, and for Bi arXiv:2503.19488). A site's number counts its element's sites in the structure's order.", "By Löwdin's projections in the DFT code, Bi1's p orbital along the axis of Vzz holds 1.14 electrons, and the two across it 1.01 each on average; Bi3's p orbital along the axis of Vzz holds 1.14 electrons, and the two across it 1.02 each on average; Bi4's p orbital along the axis of Vzz holds 1.14 electrons, and the two across it 1.01 each on average. These counts move charge from anions to cations, so they compare only between sites with like neighbours, and to about 0.03 electron. In our tests an imbalance of under 0.2 electron followed the gradient poorly.", "The gradient at Ir is less sure than the known error says.", "At Rh and Ir, a coarser mesh of k-points may change the gradient by up to a quarter, or by 0.04 × 10²¹ V/m² where it is small."]}, "run_times": {"this_property": ["r²SCAN+rVV10 single point with electric field gradients (16 atoms, 500 k-points): 32 s on 16 vCPUs (AMD EPYC).", "r²SCAN+rVV10 single point with electric field gradients on a coarser k-mesh as a check (16 atoms, 192 k-points): 4.0 min on 4 vCPUs (Intel Xeon).", "r²SCAN+rVV10 single point (16 atoms, 192 k-points): 39 s on 16 vCPUs (Intel Xeon).", "Together these used 35 vCPU-minutes."]}}